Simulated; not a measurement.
{"material": "amorphous Ta₈₂Nb₁₈ oxide", "family": "optical oxide films and glasses", "design": {"base": "Ta", "second": "Nb", "second_percent": 18, "third": null, "third_percent": 0, "fourth": null, "fourth_percent": 0}, "nominal_atomic_percent": {"Nb": 5.14, "O": 71.43, "Ta": 23.43}, "method": "One cell of this glass, which learned potentials quenched from the melt and DFT then relaxed. One cell's values scatter about the glass's. Springs kept the hot anions from pairing. So fast a quench leaves more disorder than a real glass has, and the composition may really crystallise or unmix. VASP then calculated the cells in r²SCAN+rVV10 at one k-point, without spin. A cell counts as relaxed if no force is over 0.15 eV/Å. A learned potential proposes how the ions follow a strain or a field, and directions in which it slides are pinned. That can leave one cell's modulus a fifth too high. The moduli are Voigt's averages, an upper bound. Neighbours are counted within 1.32 times the cation's usual distance to its three nearest anions, and their means are over the cations. The mean bond length averages each kind of bond's median. The formation energy is from the elements' crystals and molecules, whose runs had their own cutoff and k-meshes, with no correction. The electrons' responses are plain r²SCAN's. The spectrum is of independent electrons on a finer mesh, with the empty bands raised by HSE06's shift. Tauc's line is fitted where α is 30,000 to 200,000 per cm, and no gap is given where it ends well below the cells' lowest transitions. The index is at 633 nm, from ε∞ in a finite field, with that spectrum's dispersion.", "check_against_measurements": {"summary": "Against measurements on dense films and bulk glasses of oxides and oxynitrides, this method's mean error, and its root-mean-square error in a change, were: density 1% low and 5% (45 cases); Young's modulus 18% low and 21% (29 cases); index 1% high and 3% (34 cases); dielectric constant κ 3% low and 37% (76 cases); Tauc gap 13% low and 23% (31 cases, and 1 with no value). Over amorphous materials of all sorts, they were 1% high and 2% for 50 bond lengths, and 1% high and 13% for 53 coordination numbers. No formation energy or thermal conductivity was compared.", "properties": {"density": {"bar": "met", "least_change_taken_as_resolved": "12%"}, "Young's modulus": {"bar": "missed, with an error in a change of 21% (23% among films), against a bar of 11% and 64% for predicting no change", "least_change_taken_as_resolved": "26%"}, "refractive index": {"bar": "missed, with an error in a change of 4.1% among films, against a bar of 3.5% and 19% for predicting no change", "least_change_taken_as_resolved": "7%"}, "dielectric constant κ": {"bar": "missed, with an error in a change of 37% (45% among films), against a bar of 15% and 90% for predicting no change", "least_change_taken_as_resolved": "57%"}, "Tauc gap": {"bar": "missed, with an error in a change of 23%, against a bar of 9% and 39% for predicting no change", "least_change_taken_as_resolved": "26%"}, "mean bond length": {"bar": "missed, with an error in a change of 2.7% among films, against a bar of 2% and 22% for predicting no change", "least_change_taken_as_resolved": "4%"}, "mean coordination number": {"bar": "missed, with an error in a change of 13% (15% among films), against a bar of 10% and 69% for predicting no change", "least_change_taken_as_resolved": "17%"}}}, "atoms_in_the_cell": {"Nb": 5, "O": 70, "Ta": 23}, "density_g_per_cm3": 6.845, "youngs_modulus_gpa": 81.474, "mean_coordination": 5.607, "mean_bond_length_angstrom": 1.958, "formation_energy_ev_per_atom": -2.981, "static_dielectric_constant": 21.047, "refractive_index": 2.117, "tauc_gap_ev": 4.558, "bulk_modulus_gpa": 58.702, "shear_modulus_gpa": 32.11, "electronic_dielectric_constant": 4.282, "hse06_gap_between_levels_at_gamma_ev": 4.558, "failures": [], "structure_from_the_learned_potential": {"cubic_cell_side_angstrom": 11.22, "positions_angstrom": {"Nb": [[5.64, 6.699, 5.451], [9.641, 3.241, 3.076], [5.244, 8.299, 8.294], [4.593, 3.893, 3.727], [3.109, 0.754, 7.268]], "O": [[4.235, 7.488, 4.469], [2.128, 8.876, 3.079], [3.957, 11.042, 3.497], [2.59, 10.332, 0.896], [9.426, 3.444, 10.485], [1.94, 5.914, 7.034], [6.232, 7.32, 9.417], [0.148, 8.381, 4.855], [1.27, 1.46, 7.635], [10.596, 1.064, 11.066], [7.01, 10.732, 4.76], [7.525, 6.085, 6.301], [9.583, 10.224, 4.455], [3.408, 4.23, 9.07], [8.172, 0.534, 10.018], [6.791, 8.594, 0.459], [6.72, 6.617, 3.856], [6.52, 9.808, 8.484], [8.854, 1.704, 4.544], [4.52, 9.194, 10.177], [4.224, 7.932, 1.567], [1.167, 5.853, 9.652], [2.587, 3.599, 3.697], [10.617, 8.357, 0.744], [5.217, 10.956, 0.697], [5.868, 8.296, 6.497], [8.477, 7.144, 1.8], [4.346, 2.455, 2.239], [4.902, 4.924, 5.284], [3.84, 6.643, 10.218], [3.036, 10.604, 8.745], [7.957, 0.505, 7.267], [4.577, 11.125, 6.279], [8.837, 9.166, 10.094], [1.444, 8.447, 10.135], [10.731, 3.001, 6.24], [3.844, 1.913, 8.383], [6.162, 5.985, 0.832], [0.202, 10.497, 9.015], [5.291, 2.248, 4.813], [0.855, 3.158, 9.662], [2.623, 1.717, 5.616], [11.125, 3.825, 1.907], [1.471, 10.259, 6.671], [6.277, 4.124, 2.952], [1.728, 6.669, 1.418], [4.0, 5.457, 2.72], [4.279, 1.682, 10.881], [1.783, 6.328, 4.2], [10.579, 0.5, 6.16], [9.837, 5.073, 8.135], [10.515, 5.889, 5.712], [3.189, 8.127, 8.066], [0.209, 2.486, 3.836], [8.03, 3.36, 6.87], [9.413, 9.54, 7.272], [8.987, 4.337, 4.466], [2.029, 1.007, 10.281], [2.455, 3.576, 0.593], [4.727, 6.308, 7.515], [0.438, 8.111, 7.309], [10.34, 5.907, 11.002], [1.683, 1.197, 2.012], [6.524, 0.835, 2.814], [9.069, 1.641, 2.029], [9.94, 1.763, 8.435], [7.005, 2.369, 0.43], [1.04, 11.206, 4.284], [8.637, 4.36, 1.915], [8.582, 10.246, 1.882]], "Ta": [[0.846, 6.796, 5.732], [5.348, 0.442, 4.649], [8.252, 10.314, 8.668], [1.597, 9.204, 8.382], [0.736, 1.701, 5.519], [1.598, 3.018, 2.257], [8.852, 1.837, 11.215], [5.252, 7.537, 0.062], [7.297, 5.688, 2.276], [10.838, 9.759, 6.006], [8.39, 0.073, 3.543], [3.157, 6.005, 8.533], [2.218, 10.708, 2.904], [8.677, 8.746, 0.77], [5.6, 1.5, 1.281], [8.924, 4.962, 6.327], [9.095, 1.828, 6.678], [2.847, 2.796, 10.15], [10.767, 4.657, 9.672], [3.058, 7.094, 2.909], [0.632, 7.139, 0.023], [0.248, 1.102, 9.351], [3.674, 10.857, 10.765]]}}, "structure_relaxed_by_dft": {"cubic_cell_side_angstrom": 11.171, "positions_angstrom": {"Nb": [[5.654, 6.665, 5.455], [9.616, 3.216, 3.056], [5.222, 8.252, 8.27], [4.568, 3.842, 3.755], [3.097, 0.714, 7.217]], "O": [[4.226, 7.448, 4.479], [2.113, 8.814, 3.077], [3.891, 10.973, 3.51], [2.571, 10.284, 0.92], [9.353, 3.456, 10.381], [1.919, 5.874, 6.97], [6.236, 7.269, 9.373], [0.192, 8.376, 4.772], [1.252, 1.503, 7.605], [10.574, 1.138, 11.053], [6.986, 10.623, 4.721], [7.523, 6.116, 6.286], [9.571, 10.214, 4.411], [3.412, 4.207, 8.989], [8.181, 0.489, 10.007], [6.781, 8.548, 0.465], [6.695, 6.508, 3.832], [6.526, 9.744, 8.479], [8.789, 1.709, 4.531], [4.515, 9.157, 10.146], [4.237, 7.916, 1.578], [1.186, 5.847, 9.596], [2.569, 3.599, 3.78], [10.623, 8.328, 0.822], [5.196, 10.936, 0.726], [5.847, 8.293, 6.473], [8.448, 7.049, 1.773], [4.189, 2.427, 2.247], [4.934, 4.883, 5.288], [3.842, 6.621, 10.154], [3.012, 10.547, 8.738], [7.868, 0.521, 7.273], [4.565, 11.014, 6.281], [8.849, 9.051, 10.035], [1.447, 8.444, 10.12], [10.623, 3.058, 6.221], [3.813, 1.873, 8.353], [6.138, 5.933, 0.835], [0.157, 10.476, 8.959], [5.258, 2.196, 4.83], [0.847, 3.173, 9.621], [2.613, 1.683, 5.583], [11.12, 3.804, 1.884], [1.526, 10.27, 6.653], [6.226, 3.988, 2.863], [1.776, 6.601, 1.412], [4.006, 5.404, 2.721], [4.261, 1.69, 10.846], [1.782, 6.277, 4.147], [10.509, 0.541, 6.165], [9.795, 5.113, 8.065], [10.461, 5.877, 5.589], [3.15, 8.089, 8.035], [0.207, 2.508, 3.839], [7.938, 3.38, 6.804], [9.397, 9.526, 7.182], [8.888, 4.355, 4.375], [2.019, 1.01, 10.243], [2.469, 3.599, 0.584], [4.716, 6.296, 7.468], [0.447, 8.113, 7.236], [10.296, 5.917, 10.949], [1.632, 1.19, 2.041], [6.47, 0.857, 2.829], [9.02, 1.602, 2.032], [9.864, 1.784, 8.393], [6.95, 2.366, 0.409], [0.965, 11.132, 4.327], [8.621, 4.25, 1.809], [8.542, 10.185, 1.857]], "Ta": [[0.846, 6.778, 5.662], [5.323, 0.387, 4.636], [8.267, 10.236, 8.625], [1.57, 9.183, 8.366], [0.716, 1.739, 5.537], [1.653, 3.019, 2.268], [8.795, 1.851, 11.168], [5.252, 7.493, 0.066], [7.287, 5.577, 2.265], [10.842, 9.766, 5.914], [8.341, 0.076, 3.499], [3.118, 5.983, 8.481], [2.153, 10.642, 2.91], [8.67, 8.667, 0.768], [5.535, 1.541, 1.304], [8.901, 4.95, 6.278], [8.99, 1.829, 6.635], [2.831, 2.801, 10.095], [10.696, 4.662, 9.616], [3.095, 7.056, 2.905], [0.663, 7.109, 0.051], [0.221, 1.14, 9.313], [3.651, 10.82, 10.737]]}}, "run_times": ["melt and quench on the learned potential PET-MAD-S 1.6 (with VASP's single points, to correct its pressure), 6 runs (98 atoms): 8,027 to 9,165 s each on 4 vCPUs (AMD EPYC).", "r²SCAN+rVV10 relaxation in VASP, 6 runs (98 atoms): 529 to 2,122 s each on 16 vCPUs (AMD EPYC, Intel Xeon).", "r²SCAN response to a field in VASP, 4 runs (98 atoms): 1,409 to 6,591 s each on 16 vCPUs (AMD EPYC, Intel Xeon).", "r²SCAN+rVV10 force constants in VASP, 4 runs (98 atoms): 693 to 2,460 s each on 16 vCPUs (AMD EPYC, Intel Xeon).", "r²SCAN+rVV10 elastic constants in VASP, 6 runs (98 atoms): 886 to 1,579 s each on 16 vCPUs (AMD EPYC).", "HSE06 levels in VASP, 4 runs (98 atoms): 266 to 953 s each on 16 vCPUs (AMD EPYC, Intel Xeon).", "r²SCAN optical spectrum in VASP, 4 runs (98 atoms): 605 to 1,630 s each on 16 vCPUs (AMD EPYC, Intel Xeon)."]}